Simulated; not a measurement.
{"formula": "Y4GaGeTe2", "space_group": "P2/m", "property": "orbital make-up of the electronic states", "method": {"name": "r²SCAN+rVV10, with Löwdin's projections of the states", "program": "our DFT code", "known_error": "In our tests on 61 crystals, our DFT code and VASP agreed within 0.05 eV on a centre and 1 point on a share nine times in ten, but another choice of orbitals often changes a share by 10 to 60% of itself, and typically moves a centre by 0.1 eV, or by 0.3 for an early metal's d and 0.7 for a metal's p."}, "notes": ["Our DFT code projects the states on free atoms' orbitals, made orthogonal by Löwdin's method, and our own script averages over energy, so counts and shares are approximate.", "A shell's centre is the mean energy of the middle 80% of its filled states, over all its element's atoms, and its marks are the means around their 10% and 90% points. Its count includes its share of the bonds, so a formally empty shell has one too.", "Energies are from the Fermi level, and states are counted down to −17 eV. A shell may have gaps between its marks, so its centre is a mean and needn't be a level. Weight in a distant band can pull a mark far out, and the centre too.", "Densities of states are of both spins, and are converged to about 5%, except beside narrow peaks and in dips. Those at the Fermi level are averaged over about 0.1 eV, so beside a steep edge they take in its tail.", "The rest of the states lies in shells that aren't named, such as most elements' outer s, or in no orbital, as between the atoms. Most metals' empty p shells aren't projected on, so their neighbours' counts and shares take in part of that weight.", "The d shell of Y is wide enough to take in part of the neighbours' states, so its weight in the filled states and at the Fermi level can be too high.", "These states are calculated without spin–orbit coupling, which would split Te 5p."], "structure": {"cell": {"a": 7.259, "b": 4.165, "c": 7.626, "beta": 108.27}, "sites": [["Y", "2m", 0.2609, 0, 0.7771], ["Y", "2n", 0.2452, 0.5, 0.2289], ["Ga", "1a", 0, 0, 0], ["Ge", "1e", 0.5, 0.5, 0], ["Te", "1f", 0, 0.5, 0.5], ["Te", "1g", 0.5, 0, 0.5]], "relaxed_in": "r²SCAN+rVV10", "starting_structure": "a calculated one from the Alexandria database"}, "values": {"filled_shells": {"Y 4d": {"electrons_per_atom": 2.0, "centre_eV": -2.23, "lower_mark_eV": null, "upper_mark_eV": -0.3}, "Ga 4s": {"electrons_per_atom": 1.3, "centre_eV": -5.84, "lower_mark_eV": -6.3, "upper_mark_eV": -4.2}, "Ga 4p": {"electrons_per_atom": 2.5, "centre_eV": -0.92, "lower_mark_eV": -3.0, "upper_mark_eV": -0.2}, "Ge 4s": {"electrons_per_atom": 1.4, "centre_eV": -7.89, "lower_mark_eV": -8.1, "upper_mark_eV": -6.7}, "Ge 4p": {"electrons_per_atom": 3.2, "centre_eV": -1.45, "lower_mark_eV": -2.7, "upper_mark_eV": -0.5}, "Te 5s": {"electrons_per_atom": 1.6, "centre_eV": -11.87, "lower_mark_eV": -12.2, "upper_mark_eV": -11.2}, "Te 5p": {"electrons_per_atom": 4.5, "centre_eV": -3.51, "lower_mark_eV": -4.6, "upper_mark_eV": -2.2}}, "states_at_the_fermi_level_per_eV_per_atom": 0.51, "mean_states_per_eV_per_atom_in_ranges_from_the_fermi_level": {"−1.5 to 0 eV": 0.64, "−0.3 to 0 eV": 0.59, "0 to 0.3 eV": 0.36, "0 to 1.5 eV": 0.32}, "shares_at_the_fermi_level_percent": {"Y 4d": 56, "Ga 4p": 26, "Ge 4p": 11, "Te 5p": 4, "the rest": 2}, "states_at_the_fermi_level_per_eV_per_atom_of_its_element": {"Y 4d": 0.57, "Ga 4s": 0.002, "Ga 4p": 1.08, "Ge 4s": 0.002, "Ge 4p": 0.47, "Te 5s": 0.005, "Te 5p": 0.082}}, "ground_state": {"method": "r²SCAN+rVV10", "program": "our DFT code", "energy_above_hull_meV_per_atom": 84, "magnetic_order": "none"}, "notes_on_the_results": {"notes": ["Part of Y 4d lies far down, among the s bands, which pull its lower mark down to −7.2 eV, so that isn't given as a value.", "Within 1.5 eV of the Fermi level the density of states, per eV and atom and averaged over about 0.1 eV, is highest (0.89) at −0.50 eV. It stays above half of that from −1.98 to +0.08 eV, which reaches beyond those 1.5 eV. Within 1.5 eV of the Fermi level it is lowest (0.16) at +0.50 eV."]}, "run_times": {"this_property": ["Our DFT code, r²SCAN+rVV10 single point with density of states (8 atoms, 225 k-points, 1,440-point k-mesh for the density of states): 38 s on 16 vCPUs (AMD EPYC)."]}}